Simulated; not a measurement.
{"formula": "NbV2Rh", "space_group": "P4_2/mmc", "property": "electric field gradients and quadrupole couplings", "method": {"name": "r²SCAN", "program": "dft", "known_error": "In our tests on 74 crystals, 83 quadrupole couplings of various elements lay typically 10% from the measured ones, and within 25% four times in five, though small ones can be far off."}, "notes": ["The gradients are for atoms at rest. Vzz is the tensor's principal value of largest size. A coupling is the size of eQVzz/h, for the isotope's tabulated quadrupole moment Q (Stone, IAEA, INDC(NDS)-0833, 2021)."], "caution": "Some of these results are doubtful; see the notes after them.", "values": {"sites": {"Nb": {"Vzz_1e21_V_per_m2": 13.9, "asymmetry": 0.0, "Vzz_axis": "along c (towards a neighbouring Nb)", "isotope": "93Nb", "quadrupole_coupling_size_MHz": 108, "highest_NQR_line_MHz": 18.0}, "V": {"Vzz_1e21_V_per_m2": -1.11, "asymmetry": 0.34, "isotope": "51V", "quadrupole_coupling_size_MHz": 1.39, "highest_NQR_line_MHz": 0.295}, "Rh": {"Vzz_1e21_V_per_m2": 0.65, "asymmetry": 0.38}}}, "structure": {"cell": {"a": 4.865, "c": 4.968}, "sites": [["Nb", "2e", 0, 0, 0.25], ["V", "4k", 0.254, 0.5, 0.5], ["Rh", "2c", 0, 0.5, 0]], "relaxed_in": "r²SCAN", "starting_structure": "a calculated one from the Open Quantum Materials Database"}, "ground_state": {"method": "r²SCAN", "program": "dft", "energy_above_hull_meV_per_atom": 77, "magnetic_order": "none"}, "notes_on_the_results": {"notes": ["By Löwdin's projections, Nb's d orbitals hold 4.46 electrons, and dxy + dx²−y² − (dxz + dyz)/2 − dz² is −0.36, with z along the axis of Vzz. These counts move charge from anions to cations, so they compare only between sites with like neighbours, and to about 0.03 electron. A positive imbalance makes Vzz more positive, but uneven p orbitals, which aren't counted, often outweigh it.", "At V and Rh, a coarser mesh of k-points may change the gradient by up to a quarter, or by 0.04 × 10²¹ V/m² where it is small."]}, "run_times": {"this_property": ["r²SCAN single point with electric field gradients (8 atoms, 3,380 k-points): 10 s on 16 vCPUs (AMD EPYC).", "r²SCAN single point with electric field gradients (8 atoms, 1,568 k-points): 35 s on 4 vCPUs (Intel Xeon).", "r²SCAN single point (8 atoms, 686 k-points): 32 s on 4 vCPUs (Intel Xeon).", "Together these used 7.1 vCPU-minutes."]}}